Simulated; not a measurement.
{"formula": "Li2MnSnS4", "space_group": "Pna2_1", "property": "band gap", "method": {"name": "HSE06, without phonons or spin–orbit coupling, but for the values that name the coupling", "program": "dft", "known_error": "In our tests on eight chalcogenides of divalent manganese, HSE06 missed the measured gap by 0.3 eV on average, and was about 1 eV too narrow in the one oxide."}, "notes": ["Excitations within a partly filled d shell can absorb light far below this gap.", "That is with the moments along c, and is only an estimate, since a magnet's band edges may be other states in the two methods.", "The remaining notes are on the crystal's structure and ground state.", "r²SCAN can choose the wrong magnetic order, or give one to a crystal that really has none."], "values": {"band_gap_eV": 3.16, "gap_type": "direct", "valence_top_at": "Γ", "conduction_bottom_at": "Γ", "least_direct_gap_eV": 3.16, "band_gap_with_spin_orbit_eV": 3.16}, "structure": {"cell": {"a": 13.689, "b": 8.01, "c": 6.45}, "sites": [["Li", "4a", 0.0803, 0.2467, 0], ["Li", "4a", 0.1648, 0.9977, 0.4978], ["Mn", "4a", 0.1657, 0.4935, 0.4969], ["Sn", "4a", 0.0852, 0.7441, 0.9961], ["S", "4a", 0.0804, 0.2478, 0.6189], ["S", "4a", 0.0887, 0.7439, 0.6226], ["S", "4a", 0.1669, 0.4983, 0.1215], ["S", "4a", 0.1668, 0.9916, 0.1184]], "relaxed_in": "r²SCAN", "starting_structure": "a calculated one from the Materials Project"}, "ground_state": {"method": "r²SCAN", "program": "dft", "energy_above_hull_meV_per_atom": 0, "band_gap_eV": 2.24, "band_gap_with_spin_orbit_eV": 2.24, "magnetic_order": "antiferromagnetic"}, "notes_on_the_results": {"notes": ["Spin–orbit coupling doesn't change the gap in r²SCAN on this structure, and so is taken not to change HSE06's."]}, "run_times": {"this_property": ["HSE06 single point with band energies (32 atoms, 18 k-points, bands at 7 k-points, spin-polarised): 2.5 min on 32 vCPUs (Intel Xeon)."]}}